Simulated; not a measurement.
{"formula": "MoPd6Ga", "space_group": "P4/mmm", "property": "electric field gradients and quadrupole couplings", "method": {"name": "r²SCAN", "program": "our DFT code", "known_error": "In our tests on 74 crystals, none a known magnet or with a U, 83 quadrupole couplings lay typically 10% from the measured ones, but small ones can be far off, and in four salts with nearly degenerate d orbitals Fe's Mössbauer splittings were mostly 1.6 to 3 times too large."}, "notes": ["The gradients are for atoms at rest. Vzz is the tensor's principal value of largest size. A coupling is the size of eQVzz/h, for the isotope's tabulated quadrupole moment Q (Stone, IAEA, INDC(NDS)-0833, 2021). A site's number counts its element's sites in the structure's order.", "The gradients are those of the magnetic state, whose order, uneven filling of the orbitals or slight distortion can give a site a gradient or an asymmetry that the structure's symmetry forbids. Where it makes a site's atoms differ, the largest is given. An NQR line leaves out the hyperfine field of that order, which would split it.", "The remaining notes are on the crystal's structure and ground state.", "r²SCAN can give a metal moments that are too large, or that the real one lacks, and can choose the wrong order."], "caution": "Some of these results are doubtful; see the notes after them.", "values": {"sites": {"Mo": {"Vzz_1e21_V_per_m2": null}, "Pd1": {"Vzz_1e21_V_per_m2": -6.71, "asymmetry": 0.0, "isotope": "105Pd", "quadrupole_coupling_size_MHz": 107, "highest_NQR_line_MHz": 32.1}, "Pd2": {"Vzz_1e21_V_per_m2": -7.37, "asymmetry": 0.0, "isotope": "105Pd", "quadrupole_coupling_size_MHz": 118, "highest_NQR_line_MHz": 35.3}, "Pd3": {"Vzz_1e21_V_per_m2": -8.06, "asymmetry": 0.12, "isotope": "105Pd", "quadrupole_coupling_size_MHz": 129, "highest_NQR_line_MHz": 38.5}, "Ga": {"Vzz_1e21_V_per_m2": 0.3, "asymmetry": 0.0, "Vzz_axis": "along c", "isotope": "69Ga", "quadrupole_coupling_size_MHz": 1.24, "highest_NQR_line_MHz": 0.618}}}, "structure": {"cell": {"a": 3.897, "c": 7.796}, "sites": [["Mo", "1a", 0, 0, 0], ["Pd", "1c", 0.5, 0.5, 0], ["Pd", "1d", 0.5, 0.5, 0.5], ["Pd", "4i", 0, 0.5, 0.2473], ["Ga", "1b", 0, 0, 0.5]], "relaxed_in": "r²SCAN", "starting_structure": "a calculated one from the Alexandria database"}, "ground_state": {"method": "r²SCAN", "program": "our DFT code", "energy_above_hull_meV_per_atom": 45, "magnetic_order": "antiferromagnetic"}, "notes_on_the_results": {"notes": ["In 10²¹ V/m², Vzz comes out as −0.29 (asymmetry 0.00) at Mo. That isn't given as a value, since it changes much with the k-points.", "At Ga, a coarser mesh of k-points changes the gradient by 9%.", "By Löwdin's projections, Ga's p orbital along the axis of Vzz holds 0.73 electrons, and the two across it 0.69 each on average. These counts move charge from anions to cations, so they compare only between sites with like neighbours, and to about 0.03 electron. In our tests an imbalance of under 0.2 electron followed the gradient poorly.", "The gradient at Pd1, Pd2 and Pd3 is what is left of large parts that cancel. In our repeats of gradients over 0.3 × 10²¹ V/m² that passed our other checks, our DFT code's and VASP's sizes differed by over a quarter at 3 of 36 sites of Pd and 12 of 55 of Pt.", "At Pd1, Pd2 and Pd3, a coarser mesh of k-points may change the gradient by up to a quarter, or by 0.04 × 10²¹ V/m² where it is small."]}, "run_times": {"this_property": ["Our DFT code, r²SCAN single point with electric field gradients, 2 runs (16 atoms, spin-polarised): 36 s (392 k-points) and 46 s (768 k-points) on 16 vCPUs (AMD EPYC).", "Our DFT code, r²SCAN single point (16 atoms, 392 k-points, spin-polarised): 41 s on 16 vCPUs (AMD EPYC).", "Together these used 33 vCPU-minutes."]}}